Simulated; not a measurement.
{"formula": "Ge2Sb2Se5", "space_group": "P-3m1", "property": "vacancy", "of": {"defect": "Se vacancy", "site": ["Se", "2d", "1/3", "2/3", 0.8027], "charge": 0}, "method": {"name": "r²SCAN+rVV10 supercell, relaxed in a fixed cell", "program": "our DFT code", "known_error": "In 25 pure metals the vacancy's energy was 0.3 eV from the measured one on average and up to 1.1 eV off, and five vacancies other than O's in compounds with a gap were 0.2 to 1.1 eV too low; no alloy or metallic compound was checked, and of magnetic compounds only two oxides, whose O vacancies were 0.3 and 0.9 eV too high."}, "notes": ["It is in a supercell of 63 atoms that repeats every 10.6 Å.", "In the compound the chemical potential of Se is at most its element's, and wherever it is lower, the vacancy costs less by as much.", "Only the neutral defect was calculated, though in a crystal with a gap a charged one may cost less.", "An element's sites are numbered in the order in which the structure lists them.", "The values leave out spin–orbit coupling."], "caution": "Some of these results are doubtful; see the notes after them.", "structure": {"cell": {"a": 3.997, "c": 16.174}, "sites": [["Ge", "2d", "1/3", "2/3", 0.0998], ["Sb", "2c", 0, 0, 0.3156], ["Se", "1a", 0, 0, 0], ["Se", "2d", "1/3", "2/3", 0.4114], ["Se", "2d", "1/3", "2/3", 0.8027]], "relaxed_in": "r²SCAN+rVV10", "starting_structure": "a calculated one, made by putting other elements into a structure from the Materials Project or the Crystallography Open Database and relaxing it with the learned potential PET-OMat"}, "values": {"formation_energy_with_its_atom_put_in_its_element_eV": 1.62, "the_same_with_no_atom_moved_eV": 2.42, "element_as": "trigonal Se (space group P3_121)", "change_of_net_moment_muB": 0.0, "is_lower_by_another_search": true}, "ground_state": {"method": "r²SCAN+rVV10", "program": "our DFT code", "energy_above_hull_meV_per_atom": 41, "magnetic_order": "none"}, "notes_on_the_results": {"notes": ["Of the sites that DFT relaxed, the cheapest is Se3. The energy with no atom moved is rough, since it adds the gain by relaxing as found on the relaxation's coarser k-points.", "Relaxing moves the nearest atoms: 3 Ge by 0.08 Å outwards on average; 3 Sb by between 0.40 Å inwards and 0.04 Å outwards. The distances that shorten by 0.4 Å or more, to under 3.6 Å, are 1 Sb–Sb from 4.00 to 3.11 Å and 2 Sb–Sb from 4.00 to 3.57 Å.", "The crystal's gap in r²SCAN+rVV10 is 0.31 eV, and the vacancy leaves no level deep in it, and no free electrons or holes. Its filled levels lie in the valence band or near it, so any electrons that it frees lie that low, which doesn't rule out a deep donor.", "The final run's finer k-points raised the vacancy's energy by 0.15 eV, which is included. The vacancy is set against the supercell relaxed without it, which lies 0.08 eV under the undistorted crystal. A learned potential (PET-OMat) gave DFT its first guesses. It also pushed the atoms around this vacancy to look for other minima, and the lowest that it reached in that way led DFT to the form that counts. Such a search can miss a still lower one. Also relaxed: Se3 from its first guess, 0.03 eV higher (its largest move is Sb's 0.38 Å and its shortest new contact is Sb–Sb at 3.36 Å); Se2, 0.06 eV higher (its largest move is Sb's 0.26 Å and its shortest new contact is Sb–Sb at 3.55 Å); Se1 from a pushed guess, 0.56 eV higher (its largest move is Ge's 0.66 Å and its shortest new contact is Ge–Ge at 2.95 Å); Se1 from its first guess, 0.90 eV higher.", "Our separate study of its charges, by VASP in the same functional, gave the neutral vacancy 1.30 eV against its element. So a lower form may have been missed here, though that study's supercell and single k-point may account for a few tenths of an eV.", "The remaining notes are on the crystal's structure and ground state.", "In r²SCAN+rVV10, a gap as narrow as this crystal's is often half the real one, or less."]}, "run_times": {"this_property": ["The learned potential PET-OMat, relaxations of a supercell with a vacancy (62 atoms, 3 defect positions): 35 s on 16 vCPUs (Intel Xeon).", "Our DFT code, r²SCAN+rVV10 relaxation in a fixed cell, 6 runs (9 k-points): from 29 s (62 atoms, 7 steps) to 2.8 min (62 atoms, 13 steps) on 16 vCPUs (Intel Xeon), summing to 11 min.", "Our DFT code, r²SCAN+rVV10 relaxation in a fixed cell (62 atoms, 9 k-points, 11 steps): 4.8 min on 4 vCPUs (Intel Xeon Platinum 8488C).", "Our DFT code, r²SCAN+rVV10 single point, 14 runs: from 30 s (62 atoms, 9 k-points, spin-polarised) to 2.5 min (62 atoms, 24 k-points) on 16 vCPUs, summing to 15 min.", "Our DFT code, r²SCAN+rVV10 single point, 7 runs: from 7 s (9 atoms, 168 k-points) to 2.7 min (62 atoms, 9 k-points, spin-polarised) on 4 vCPUs, summing to 7.7 min.", "Together these used 7.8 vCPU-hours.", "Its runs, timed or not, include those on the perfect crystal, but not any shared ones behind its element's energy."]}}